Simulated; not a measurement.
{"formula": "V3PdAu", "space_group": "I4mm", "property": "Bader charges", "method": {"name": "r²SCAN, with Bader's analysis of the density", "program": "our DFT code", "known_error": "In our tests on over 100 crystals, our DFT code's and VASP's mean charges of an element differed by 0.01 e in the median, and by about 0.3 e at most, in perchlorates, where our DFT code's match a calculation with all the electrons."}, "notes": ["Sites are numbered by element in the order of the structure's list, and are given only where an element's atoms differ by 0.05 e or more.", "A Bader charge is not an oxidation state: in a salt it's usually smaller, and in an alloy it also counts how the atoms share the space.", "Our own script averages the atoms' charges, and gives any maximum of the density on a bond between two like atoms of a non-metal or metalloid to those atoms.", "Electrons between the atoms, as in an electride, count as an atom's unless the density has a maximum there.", "The values leave out spin–orbit coupling."], "caution": "The crystal's structure or ground state is in some doubt; see the notes after the results.", "values": {"mean_charges_e": {"V": 0.46, "Pd": -0.63, "Au": -0.74}, "charges_of_unlike_sites_e": {"V1": 0.54, "V2": 0.6, "V3": 0.23}, "mean_basin_volumes_Å3": {"V": 12.0, "Pd": 17.2, "Au": 19.6}}, "structure": {"cell": {"a": 3.056, "c": 15.635}, "sites": [["V", "2a", 0, 0, 0], ["V", "2a", 0, 0, 0.1799], ["V", "2a", 0, 0, 0.5888], ["Pd", "2a", 0, 0, 0.775], ["Au", "2a", 0, 0, 0.3945]], "relaxed_in": "r²SCAN", "starting_structure": "a calculated one from the Open Quantum Materials Database"}, "ground_state": {"method": "r²SCAN", "program": "our DFT code", "energy_above_hull_meV_per_atom": 0, "magnetic_order": "antiferromagnetic"}, "notes_on_the_results": {"notes": ["The remaining notes are on the crystal's structure and ground state.", "Only some starts reach its moments, and DFT often gives such a metal moments that the real one lacks, so this one's may not be real."]}, "run_times": {"this_property": ["Our DFT code, r²SCAN single point with Bader charges (10 atoms, 576 k-points, spin-polarised): 47 s on 16 vCPUs (AMD EPYC)."]}}